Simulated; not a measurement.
{"formula": "C14H18N6", "space_group": "P-1", "property": "refractive index and optical absorption", "method": {"name": "r²SCAN+rVV10 by independent particles, moved to HSE06's gap, without excitons, local fields, phonons or spin–orbit coupling", "program": "dft", "known_error": "In our tests on three crystals of molecules or rare-gas atoms the refractive index was 6 to 9% too high, partly because their relaxed cells are denser than the measured ones."}, "notes": ["Local fields, which are strong in a molecule or a molecular ion, would lower the index most along its bonds, and can halve the birefringence.", "The onsets rest on HSE06's gap, which is too narrow in such crystals, and leave out excitons, which lower a real edge and so take back much of that error, or reverse it. In our two tests, that gap lay 0.3 and 0.4 eV above the measured edge of absorption.", "Coordinates of k are in the reciprocal axes of the conventional cell.", "The remaining notes are on the crystal's structure and ground state.", "In a crystal of molecules, the gap in r²SCAN+rVV10 was typically 35 to 45% narrower than by G₀W₀ in our tests."], "values": {"refractive_index_at_long_wavelengths": 1.74, "electronic_permittivity": 3.03, "refractive_index_at_589_nm": 1.77, "refractive_index_at_589_nm_by_polarisation": {"at 57° from a": 1.63, "at 35° from a": 1.65, "at 37° from b": 1.99}, "birefringence_at_long_wavelengths": 0.332, "birefringence_at_589_nm": 0.364, "abbe_number": 42, "onset_of_direct_absorption_at_1_per_μm_eV": 5.22, "onset_above_band_gap_eV": 0.2, "onset_of_direct_absorption_at_10_per_μm_eV": 5.73, "direct_absorption_at_589_nm_per_μm": 0, "efficiency_of_an_ideal_solar_cell_0.5_μm_thick_by_direct_absorption_percent": 0.0}, "structure": {"cell": {"a": 6.557, "b": 6.95, "c": 7.467, "alpha": 77.98, "beta": 67.3, "gamma": 78.71}, "sites": [["C", "2i", 0.0133, 0.2187, 0.1879], ["C", "2i", 0.0879, 0.1615, 0.8432], ["C", "2i", 0.1558, 0.878, 0.0884], ["C", "2i", 0.1633, 0.1019, 0.0214], ["C", "2i", 0.2275, 0.8226, 0.7481], ["C", "2i", 0.2404, 0.0444, 0.6782], ["C", "2i", 0.3056, 0.7604, 0.9224], ["H", "2i", 0.0241, 0.3773, 0.1371], ["H", "2i", 0.0706, 0.1783, 0.3119], ["H", "2i", 0.0962, 0.3207, 0.7924], ["H", "2i", 0.1948, 0.0914, 0.5482], ["H", "2i", 0.3002, 0.601, 0.9749], ["H", "2i", 0.3365, 0.1304, 0.9725], ["H", "2i", 0.3368, 0.738, 0.6305], ["H", "2i", 0.411, 0.0758, 0.637], ["H", "2i", 0.4783, 0.7882, 0.8775], ["N", "2i", 0.2397, 0.8256, 0.2556], ["N", "2i", 0.2509, 0.6513, 0.3284], ["N", "2i", 0.2698, 0.4942, 0.4083]], "relaxed_in": "r²SCAN+rVV10", "starting_structure": "a measured one from the Crystallography Open Database"}, "ground_state": {"method": "r²SCAN+rVV10", "program": "dft", "energy_above_hull_meV_per_atom": 236, "magnetic_order": "none"}, "notes_on_the_results": {"notes": ["Every transition is moved up by 1.08 eV, which makes the least direct gap 5.22 eV, as in HSE06. The band gap in HSE06 is 5.03 eV, and without phonons nothing is absorbed between the two.", "The transition across r²SCAN+rVV10's least direct gap, at the zone-boundary point k = (0.5, 0.5, 0.5), is weak: its Kane energy 2|p|²/m is 0.07 eV, as a mean over polarisations. The first transition at that point whose mean Kane energy is 1 eV or more lies 0.90 eV higher.", "Some polarisation reaches 1 per μm at 5.22 eV, and at 5.43 eV all of them do, a spread of 0.22 eV. The first polarisation lies at 45° from a and the last at 29° from c, 88° apart. In between, the strongest absorption falls back to 1.8 per μm, at 5.37 eV.", "Up to 12 eV, the mean ε₂, smoothed by 0.1 eV, has peaks of 6.8 at 6.8 eV and 1.6 at 7.7 eV."]}, "run_times": {"this_property": ["HSE06 single point with band energies (38 atoms, 3×3×3 k-mesh, bands at 8 k-points): 19 s on 16 vCPUs (AMD EPYC).", "r²SCAN+rVV10 single point with independent-particle optics (38 atoms, 64 k-points, 134 bands, k·p interpolation between the k-points): 23 s on 16 vCPUs (AMD EPYC).", "r²SCAN+rVV10 single point with independent-particle optics (38 atoms, 64 k-points, 1 k-point for the optics, 54 empty bands): 27 s on 16 vCPUs (AMD EPYC).", "Together these used 18 vCPU-minutes."]}}